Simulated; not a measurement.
{"formula": "Ag3Sc3ZrS8", "space_group": "R-3m", "property": "electric field gradients and quadrupole couplings", "method": {"name": "r²SCAN", "program": "dft", "known_error": "In our tests on 74 crystals, 83 quadrupole couplings of various elements lay typically 10% from the measured ones, and within 25% four times in five, though small ones can be far off."}, "notes": ["The gradients are for atoms at rest. Vzz is the tensor's principal value of largest size. A coupling is the size of eQVzz/h, for the isotope's tabulated quadrupole moment Q (Stone, IAEA, INDC(NDS)-0833, 2021). A site's number counts its element's sites in the structure's order.", "The remaining notes are on the crystal's structure and ground state.", "r²SCAN puts Cu's and Ag's filled d levels too high, so such a compound's gap is typically 0.6 to 1.1 eV too narrow, and can close."], "values": {"sites": {"Ag": {"Vzz_1e21_V_per_m2": -2.15, "asymmetry": 0.18}, "Sc": {"Vzz_1e21_V_per_m2": 0.41, "asymmetry": 0.17, "Vzz_axis": "at 45° to its shortest bond (to S)", "isotope": "45Sc", "quadrupole_coupling_size_MHz": 2.2, "highest_NQR_line_MHz": 0.471}, "Zr": {"Vzz_1e21_V_per_m2": 1.38, "asymmetry": 0.0, "isotope": "91Zr", "quadrupole_coupling_size_MHz": 5.88, "highest_NQR_line_MHz": 1.76}, "S1": {"Vzz_1e21_V_per_m2": 0.81, "asymmetry": 0.0, "isotope": "33S", "quadrupole_coupling_size_MHz": 1.35, "highest_NQR_line_MHz": 0.676}, "S2": {"Vzz_1e21_V_per_m2": -2.29, "asymmetry": 0.41, "isotope": "33S", "quadrupole_coupling_size_MHz": 3.84, "highest_NQR_line_MHz": 1.97}}}, "structure": {"cell": {"a": 7.498, "c": 19.042}, "sites": [["Ag", "9d", 0.5, 0, 0.5], ["Sc", "9e", 0.5, 0, 0], ["Zr", "3a", 0, 0, 0], ["S", "6c", 0, 0, 0.2582], ["S", "18h", 0.1661, 0.8339, 0.0746]], "relaxed_in": "r²SCAN", "starting_structure": "a calculated one from the Alexandria database"}, "ground_state": {"method": "r²SCAN", "program": "dft", "energy_above_hull_meV_per_atom": 42, "magnetic_order": "none"}, "run_times": {"this_property": ["r²SCAN single point with electric field gradients (15 atoms, 5×5×5 k-mesh): 11 s on 4 vCPUs (AMD EPYC)."]}}